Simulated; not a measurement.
{"formula": "HfCuZn2", "space_group": "Cmcm", "property": "orbital make-up of the electronic states", "method": {"name": "r²SCAN, with Löwdin's projections of the states", "program": "our DFT code", "known_error": "In our tests on 61 crystals, our DFT code and VASP agreed within 0.05 eV on a centre and 1 point on a share nine times in ten, but another choice of orbitals often changes a share by 10 to 60% of itself, and typically moves a centre by 0.1 eV, or by 0.3 for an early metal's d and 0.7 for a metal's p."}, "notes": ["Our DFT code projects the states on free atoms' orbitals, made orthogonal by Löwdin's method, and our own script averages over energy, so counts and shares are approximate.", "A shell's centre is the mean energy of the middle 80% of its filled states, over all its element's atoms, and its marks are the means around their 10% and 90% points. Its count includes its share of the bonds, so a formally empty shell has one too.", "In our tests against measurement (in arXiv:1505.05245 and arXiv:2007.11150), r²SCAN put the d states of Zn and Cd 1.6 to 3.2 eV too high.", "Energies are from the Fermi level, and states are counted down to −12 eV, or −17 for Hf 5d and Zn 3d. A shell may have gaps between its marks, so its centre is a mean and needn't be a level. Weight in a distant band can pull a mark far out, and the centre too.", "Densities of states are of both spins, and are converged to about 5%, except beside narrow peaks and in dips. Those at the Fermi level are averaged over about 0.1 eV, so beside a steep edge they take in its tail.", "The rest of the states lies in shells that aren't named, such as most elements' outer s, or in no orbital, as between the atoms. Most metals' empty p shells aren't projected on, so their neighbours' counts and shares take in part of that weight.", "These states are calculated without spin–orbit coupling, which would split Hf 5d."], "structure": {"cell": {"a": 4.085, "b": 9.366, "c": 6.306}, "sites": [["Hf", "4c", 0, 0.0806, 0.25], ["Cu", "4c", 0, 0.793, 0.25], ["Zn", "8f", 0, 0.3707, 0.0528]], "relaxed_in": "r²SCAN", "starting_structure": "a calculated one from the Alexandria database"}, "values": {"filled_shells": {"Hf 5d": {"electrons_per_atom": 3.6, "centre_eV": -2.08, "lower_mark_eV": -6.1, "upper_mark_eV": -0.3}, "Cu 3d": {"electrons_per_atom": 9.7, "centre_eV": -3.46, "lower_mark_eV": -4.3, "upper_mark_eV": -2.7}, "Zn 3d": {"electrons_per_atom": 9.9, "centre_eV": -7.36, "lower_mark_eV": -7.8, "upper_mark_eV": -6.8}}, "states_at_the_fermi_level_per_eV_per_atom": 0.43, "mean_states_per_eV_per_atom_in_ranges_from_the_fermi_level": {"−1.5 to 0 eV": 0.57, "−0.3 to 0 eV": 0.59, "0 to 0.3 eV": 0.33, "0 to 1.5 eV": 0.35}, "shares_at_the_fermi_level_percent": {"Hf 5d": 59, "Cu 3d": 5, "Zn 3d": 2, "the rest": 35}, "states_at_the_fermi_level_per_eV_per_atom_of_its_element": {"Hf 5d": 1.0, "Cu 3d": 0.085, "Zn 3d": 0.014}}, "ground_state": {"method": "r²SCAN", "program": "our DFT code", "energy_above_hull_meV_per_atom": 23, "magnetic_order": "none"}, "notes_on_the_results": {"notes": ["Within 1.5 eV of the Fermi level the density of states, per eV and atom and averaged over about 0.1 eV, is highest (0.72) at −0.35 eV. It stays above half of that from −1.63 to +0.08 eV, which reaches beyond those 1.5 eV. Within 1.5 eV of the Fermi level it is lowest (0.24) at +0.35 eV."]}, "run_times": {"this_property": ["Our DFT code, r²SCAN single point with density of states (8 atoms, 600 k-points, 3,564-point k-mesh for the density of states): 33 s on 16 vCPUs (AMD EPYC)."]}}